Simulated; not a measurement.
{"formula": "Cs3CdCl5", "space_group": "I4/mcm", "property": "electronic permittivity and Born charges", "method": {"name": "HSE06 perturbation theory, with the ions held, on the structure from r²SCAN+rVV10", "program": "dft", "known_error": "In our tests of HSE06 on 19 crystals without moments, the electronic permittivity was typically 2% from the measured one, and at worst 35% too low."}, "notes": ["The indices and the reflectance, at normal incidence, hold well below the gap and above the vibrations, and the polarisability is by Clausius and Mossotti's relation. A single permittivity is a mean over directions, and the single index and the reflectance follow from the mean electronic permittivity. The principal indices are listed lowest first, and the birefringence is their spread.", "Tensors have x along a and y in the plane of a and b, and a Born tensor is that of the atom at its site's listed position, with a row for each direction of the field. An element's sites are numbered in the structure's order.", "The structure's stability wasn't tested in HSE06.", "The remaining notes are on the crystal's structure and ground state.", "The gap of a halide in r²SCAN+rVV10 is typically 25 to 35% too narrow, by our tests."], "structure": {"cell": {"a": 9.035, "c": 15.183}, "sites": [["Cs", "4a", 0, 0, 0.25], ["Cs", "8h", 0.156, 0.656, 0], ["Cd", "4b", 0, 0.5, 0.25], ["Cl", "4c", 0, 0, 0], ["Cl", "16l", 0.1532, 0.6532, 0.3479]], "relaxed_in": "r²SCAN+rVV10", "starting_structure": "a calculated one from the Materials Cloud three-dimensional crystals database, as copied in the data set Massive Atomic Diversity"}, "values": {"electronic_permittivity": 2.6, "refractive_index": 1.61, "principal_refractive_indices": [1.613, 1.613, 1.615], "birefringence": 0.002, "reflectance_below_the_gap": 0.055, "electronic_polarisability_Å3_per_formula_unit": 25.8, "electronic_permittivity_tensor": [[2.6, 0, 0], [0, 2.6, 0], [0, 0, 2.61]], "born_charges_e": [{"site": "Cs1", "mean": 1.3}, {"site": "Cs2", "mean": 1.31, "tensor": [[1.33, -0.04, 0], [-0.04, 1.33, 0], [0, 0, 1.26]]}, {"site": "Cd", "mean": 1.98, "tensor": [[1.9, 0, 0], [0, 1.9, 0], [0, 0, 2.13]]}, {"site": "Cl1", "mean": -1.29, "tensor": [[-1.36, 0.07, 0], [-0.07, -1.36, 0], [0, 0, -1.17]]}, {"site": "Cl2", "mean": -1.15, "tensor": [[-1.13, -0.21, -0.21], [-0.21, -1.13, -0.21], [-0.22, -0.22, -1.2]]}]}, "ground_state": {"method": "r²SCAN+rVV10", "program": "dft", "energy_above_hull_meV_per_atom": 28, "magnetic_order": "none"}, "run_times": {"this_property": ["HSE06 single point (18 atoms, 9 k-points): 21 s on 16 vCPUs (AMD EPYC).", "HSE06 DFPT permittivity and Born charges with their ground state (18 atoms, 9 k-points): 4.9 min on 32 vCPUs (AMD EPYC).", "Together these used 2.7 vCPU-hours."]}}